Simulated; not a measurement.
{"material": "amorphous B₆₀Al₄₀ oxide", "nominal_atomic_percent": {"Al": 16.0, "B": 24.0, "O": 60.0}, "how_its_cells_were_made": "The learned potential PET-MAD-S 1.6 cooled 6 melts of about 100 atoms (starting temperature 3100 to 3600 K) at 84 to 99 K/ps, with its pressure corrected to DFT's, to 45% of their starting temperature, and then to 300 K in a few ps. VASP, in r²SCAN+rVV10 without spin, then relaxed each glass's atoms and volume at 0 K. Springs kept the hot anions from pairing. So fast a quench leaves more disorder than a real glass has, and the composition may really crystallise or unmix.", "cell": "Number 3 of 6. One cell's values scatter about the glass's.", "atoms_in_the_cell": {"Al": 16, "B": 24, "O": 60}, "structure": {"method": "A learned potential's quench, last relaxed in r²SCAN+rVV10 by our DFT code.", "cubic_cell_side_angstrom": 10.719, "positions_angstrom": {"Al": [[5.39, 0.6, 10.14], [2.2, 4.57, 3.45], [5.79, 5.22, 7.5], [4.06, 9.7, 8.24], [2.28, 9.76, 3.06], [9.18, 4.82, 0.55], [5.07, 8.17, 2.69], [4.08, 5.79, 4.56], [8.09, 6.47, 9.41], [0.37, 0.87, 6.78], [3.29, 9.72, 0.65], [3.97, 5.2, 1.04], [1.4, 8.96, 6.91], [3.84, 1.97, 4.12], [6.27, 3.94, 9.96], [6.63, 2.14, 3.54]], "B": [[5.34, 0.01, 2.42], [7.99, 3.55, 6.52], [9.37, 5.93, 3.3], [5.62, 8.03, 7.17], [1.15, 1.03, 1.2], [4.34, 8.59, 5.16], [6.78, 9.0, 9.16], [0.34, 5.46, 9.36], [10.25, 9.99, 8.99], [1.34, 3.36, 8.22], [0.02, 8.02, 2.65], [8.62, 1.46, 5.51], [0.42, 8.51, 0.17], [2.24, 7.04, 10.52], [3.56, 4.0, 9.33], [9.56, 0.84, 10.68], [1.14, 6.36, 5.46], [9.62, 5.09, 5.56], [5.42, 3.58, 5.81], [0.81, 3.53, 1.31], [2.85, 0.04, 5.23], [4.6, 1.39, 6.83], [7.84, 2.52, 0.9], [6.52, 6.15, 1.0]], "O": [[6.0, 7.04, 1.85], [1.24, 4.6, 2.06], [7.86, 1.35, 4.41], [9.53, 0.35, 9.38], [5.44, 3.07, 4.5], [5.04, 8.92, 6.27], [9.1, 4.35, 6.58], [2.08, 0.01, 1.46], [10.09, 7.1, 3.42], [4.68, 7.49, 4.36], [5.06, 2.64, 6.82], [2.78, 8.67, 7.84], [2.7, 3.21, 4.29], [5.72, 5.06, 0.64], [2.56, 0.57, 3.93], [9.19, 5.22, 2.22], [3.49, 8.77, 2.15], [0.5, 4.42, 8.52], [1.75, 10.6, 6.12], [8.84, 5.44, 4.51], [5.82, 9.68, 3.11], [1.46, 2.3, 1.54], [8.1, 2.22, 6.58], [0.85, 2.23, 7.68], [9.74, 5.81, 9.75], [5.14, 1.21, 3.08], [1.85, 8.4, 0.05], [0.99, 7.53, 6.06], [5.55, 8.61, 8.45], [0.26, 5.32, 5.55], [7.79, 8.12, 9.0], [4.78, 4.52, 8.85], [2.28, 5.99, 4.67], [3.94, 0.94, 5.66], [6.69, 10.15, 9.8], [10.54, 3.66, 0.44], [9.84, 0.91, 5.63], [3.26, 9.33, 4.82], [6.03, 6.84, 6.9], [0.01, 0.6, 0.62], [4.95, 10.67, 1.11], [7.94, 3.62, 0.03], [3.32, 4.0, 10.67], [10.46, 8.91, 9.8], [4.65, 4.86, 5.93], [8.48, 1.36, 0.57], [7.08, 5.17, 8.78], [10.51, 8.06, 1.27], [1.37, 6.25, 9.83], [4.76, 0.53, 7.84], [0.09, 9.99, 7.73], [5.77, 2.27, 10.11], [3.42, 6.69, 0.31], [0.83, 8.9, 3.26], [7.74, 6.27, 0.41], [2.69, 3.47, 8.43], [6.76, 4.16, 6.33], [3.83, 5.24, 2.85], [7.18, 2.69, 2.04], [3.81, 10.32, 9.84]]}}, "density": {"method": "The volume that VASP's r²SCAN+rVV10 gave after the learned potential's quench.", "known_error": "It was 4% from the measured density (root mean square) in 45 oxide glasses and dense films.", "g_per_cm3": 2.23}, "thermal_conductivity": {"method": "Calculated by the harmonic theory of Allen and Feldman, in r²SCAN+rVV10 without spin, by our plane-wave PAW DFT code. That relaxed the cell's atoms again at its volume, to 0.003 eV/Å, and found its force constants by perturbation theory, at 500 eV and Γ. They were interpolated to 4×4×4 wavevectors, with the long-ranged forces of the Born charges. A mode's diffusivity sums its couplings to the others by the heat flux, and we gave that sum's delta function a Gaussian's standard deviation of 1.8 meV, which is four spacings of the lower half of the modes. The modes have Bose–Einstein statistics, and the structure is frozen at every temperature. Anharmonicity, the long free paths of sound waves, any electrons' heat and a film's interfaces are left out.", "known_error": "It usually reads low, and it failed its check on films. For about 55 bulk oxide glasses at room temperature, it gave a median 0.8 of the measured value, and 0.65 to 1.1 for eight in ten. About a quarter of those were measured as diffusivities, which we multiplied by our own heat capacities. For 19 oxide and nitride films the median was 0.8 too, but that range was 0.5 to 1.6, and it predicted the changes between one laboratory's films no better than assuming none. In–Zn and In–Ga–Zn oxides read 0.45 to 0.75, and no oxide of Hf or Zr could be checked. Other temperatures are nearly unchecked, and the cold values can be much lower still, as Si₃N₄'s was at 100 K.", "cautions": ["Some of these results are doubtful; see the notes after them."], "at_300_k_w_per_m_k": 0.782, "along_x_y_and_z_at_300_k_w_per_m_k": [0.713, 0.871, 0.761], "by_temperature_w_per_m_k": {"100 K": 0.369, "150 K": 0.52, "200 K": 0.631, "250 K": 0.716, "300 K": 0.782, "400 K": 0.876, "500 K": 0.939, "600 K": 0.983}, "notes_on_the_results": {"cautions": ["In this cell, some interpolated modes away from Γ are imaginary, and are left out."]}}, "dielectric_response": {"method": "Perturbation theory in r²SCAN+rVV10 by our DFT code, on a shifted 2×2×2 mesh, with the ions' part from the harmonic modes at Γ. One soft mode can dominate that part in a cell.", "known_error": "These weren't themselves checked against measurements. In 356 oxide cells both constants were a median 2% above those of a method in VASP, whose static constant erred by about 25% against measured oxides. That one was 1.6 to 1.8 times too high for five of nine films with much La or Zr, and only 0.4 to 0.6 of the four highest measured constants, those of Nb₂O₅, SrTa₂O₆, LaLuO₃ and a bismuth borate.", "electronic_dielectric_constant": 2.33, "static_dielectric_constant": 4.9, "mean_born_charges_e": {"Al": 2.73, "B": 2.27, "O": -1.64}}, "run_times": ["r²SCAN+rVV10 relaxation, perturbation theory with a field and Allen–Feldman sums in our DFT code (100 atoms): 454 s on 16 vCPUs (AMD EPYC)."]}